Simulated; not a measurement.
{"material": "a (110) superlattice of rutile TiO₂ and SnO₂, with 3 and 1 planes of cations in turn, stress-free", "wanted": "its permittivity, soft modes and gap, as a capacitor's dielectric", "series": ["a (110) superlattice of rutile TiO₂ and SnO₂, stress-free: the number of planes of each changes", "a (110) superlattice of rutile TiO₂ and another oxide, with 3 and 1 planes of cations in turn, stress-free: that oxide changes", "a (hkl) superlattice of rutile TiO₂ and SnO₂, with 3 and 1 planes of cations in turn, stress-free: the layers' plane changes"], "method": "Plane-wave PAW DFT in VASP 6.6.1 (a patched build, r10), at 0 K and without spin, in a neutral periodic cell, Ti₁₂Sn₄O₃₂. It has a cutoff of 600 eV, mostly the GW potentials, a correction for Pulay stress, and 6 k-points, moved a quarter of a step off Γ. The learned potential PET-MAD searched for distortions from 34 shaken starts, and PBEsol relaxed its lowest 3 minima and went on from the lowest. Each functional relaxed the atoms and the lattice itself, and went on downhill wherever a vibration at Γ was unstable, alone or with a strain, whose stiffness was taken from the learned potential. So only distortions with this cell's period were tried. Force constants are by central differences: along all 141 directions in PBEsol, and along the soft and polar ones (24 in r²SCAN+rVV10 and 22 in the LDA) in the others, with PBEsol's between the rest. Optical permittivities and Born charges are by perturbation theory, which VASP doesn't have for meta-GGAs. So each permittivity that is labelled r²SCAN+rVV10 has that functional's structure and forces, but PBEsol's optical part and Born charges on that structure. For fields of 1 MV/cm, the atoms are relaxed at fixed strain under the field's forces on their zero-field Born charges, with the symmetry that the field leaves. Gaps are on a finer mesh through Γ. A hybrid's is for the r²SCAN+rVV10 structure, as PBEsol's gap there plus the hybrid's change from it on a coarse mesh. The dielectric-dependent hybrid is PBE0 with its share of exact exchange set to 1 over PBEsol's mean optical permittivity there.", "definitions": "Permittivities are relative and at fixed strain, for one domain with classical ions at 0 K, and have no part from moving walls, hopping defects or carriers. a, b and c are the conventional axes of the ideal rutile structure, as this cell deforms them. Where it shears them, values along a, b and c are along the three perpendicular directions that lie nearest to them. A mean is a third of the trace. A numerical range is for every force constant being 0.1 eV/Å² stiffer or softer, and a permittivity is given as over a value where a direction that carries a dipole is too flat to resolve. The permittivity between two fields is the change in electric displacement over the change in field, each applied to the relaxed cell. An axis's soft mode is the lowest transverse vibration that gives at least a tenth of the ions' permittivity along it, or else the one that gives most. Where several give about a tenth, a slight change in the forces can change which that is. A negative frequency is an imaginary one. A polar distortion is one that allows a polarisation which the ions on their ideal sites wouldn't, and may be only a dopant's off-centring. Shifts are from the nearest ideal sites, less the anions' mean shift. Their polarisation has no part from the electrons, and includes that of the atoms that move around a dopant or vacancy, which isn't ferroelectricity. Space groups hold within 0.012 Å, and coordinations are Hoppe's effective ones. A cell's framework is the bonds of the cations on Ti's sites, up to 1.3 times each one's mean length. The cell counts as its phase while it keeps most of the ideal framework's bonds, gains few others, and keeps roughly its shape, so it may be tilted, distorted, or rebuilt around a dopant.", "known_errors": ["Against measurements, where the first method is judged by marks that were set beforehand. In these checks alone, a cell with any polar distortion counts as having a 1/ε of 0, since none of the measured crystals is ferroelectric.", "1/ε of rutile, anatase, SnO₂ and GeO₂ at room temperature, in r²SCAN+rVV10, PBEsol and the LDA: 7 values are off by a mean 27%, 31% and 21%, or with signs −23%, −31% and −19% (mark 20%). That misses.", "1/ε of rutile, titanates and BaZrO₃ under 50 K, in r²SCAN+rVV10, PBEsol and the LDA: 6 values are off by a mean 32%, 49% and 31%, or with signs −27%, −49% and −2.7% (mark 20%). That misses.", "1/ε between undoped oxides or their axes, in r²SCAN+rVV10, PBEsol and the LDA: 20 changes are off by 23%, 24% and 26% of their mean size (mark 50%); the sign is right in 20, 20 and 20 of 20 (mark 80%). That passes. Scored again afterwards, with each polar cell's own permittivity: 20 changes are off by 24%, 26% and 26% of their mean size; the sign is right in 20, 19 and 20 of 20.", "SrTiO₃'s permittivity between ±1 MV/cm at room temperature, from a fit that is probably extrapolated, and which of two directions in rutile a field lowers more, in r²SCAN+rVV10, PBEsol and the LDA: 1 value is off by 39%, 54% and 17%, or with signs 39%, 54% and 17% (mark 30%); the sign is right in 1, 1 and 1 of 1 (mark 100%). That misses.", "Undoped oxides' soft modes at room temperature, in r²SCAN+rVV10, PBEsol and the LDA: 11 values are off by a mean 17%, 27% and 15%, or with signs −14%, −27% and −9% (mark 15%). That misses.", "Undoped oxides' lattice constants at room temperature, in r²SCAN+rVV10, PBEsol and the LDA: 12 values are off by a mean 0.2%, 0.3% and 1.2%, or with signs −0.2%, −0.3% and −1.2% (mark 0.5%). That passes.", "Undoped oxides' optical permittivity, which for the first method is PBEsol's on its structure, in r²SCAN+rVV10, PBEsol and the LDA: 7 values are off by a mean 15%, 16% and 15%, or with signs 15%, 16% and 15% (mark 10%). That misses.", "Undoped oxides' gaps, mostly optical ones, in HSE06, the dielectric-dependent hybrid, r²SCAN+rVV10, PBEsol and the LDA: 18 values are off by a mean 8%, 6%, 29%, 42% and 40%, or with signs −2.6%, 3.0%, −29%, −42% and −40% (mark 10%); 11 changes are off by 38%, 20%, 38%, 48% and 43% of their mean size (mark 50%); the sign is right in 10, 11, 10, 9 and 10 of 11 (mark 80%). That passes.", "No superlattice has a check against measurements.", "Undoped rutile TiO₂ is much too soft here. Its permittivity in r²SCAN+rVV10 is about 270 along a and 440 along c, against a measured 90 and 167 at room temperature, and 115 and 251 at 4 K (Samara and Peercy). So it probably turns polar too readily with strain or dopants. In PBEsol even the stress-free crystal distorts, by its vibration at (½, ½, ¼), which the real one doesn't.", "A ferroelectric cell's permittivity is that of one frozen domain. So a dopant or strain that makes it more polar can lower it here, and yet raise it at room temperature, by bringing the Curie point nearer. No such permittivity has a check against measurements.", "A finer k-mesh moved a soft mode's force constant by up to 0.1 eV/Å² in rutile, anatase and SrTiO₃, which is about 3% of a permittivity of 100, and 30% of one of 1,000. Equivalent axes can differ by as much. Four cases were repeated whole on finer meshes, which moved their gaps by under 1%.", "In the first 63 repeats in Quantum ESPRESSO, with other potentials, PBEsol's 1/ε differed by a median 3%. Soft crystals differed more: KTaO₃'s permittivity was about 330 here and 2,500 there, and BaO's 109 and 75.", "The learned potential slightly favours polar forms. Of the first 135 cells that were searched again from another seed, two ended lower, by 1 and 4 meV per formula unit. "], "doubts": ["Some of these results are doubtful; see the notes after them."], "static_permittivity_normal_to_the_layers": {"r²SCAN+rVV10": 43.8, "PBEsol": 47.7, "LDA": 45.2}, "static_permittivity_along_a_b_c": {"r²SCAN+rVV10": [45.3, 43.8, 570], "PBEsol": [45.9, 44.2, 326], "LDA": [58.0, 56.6, 550]}, "mean_static_permittivity": {"r²SCAN+rVV10": 218, "PBEsol": 139, "LDA": 220}, "principal_static_permittivities": {"r²SCAN+rVV10": [40.0, 43.9, 570], "PBEsol": [32.6, 47.7, 336], "LDA": [45.2, 53.0, 560]}, "optical_permittivity_along_a_b_c": {"PBEsol on the r²SCAN+rVV10 structure": [6.06, 6.01, 7.42], "PBEsol": [5.94, 5.89, 7.3], "LDA": [6.1, 6.06, 7.44]}, "normal to the layers": {"static_permittivity's_numerical_range": {"r²SCAN+rVV10": [43.0, 44.7], "PBEsol": [46.6, 48.9], "LDA": [44.3, 46.3]}, "permittivity_between_fields_of_±1_MV_per_cm": {"r²SCAN+rVV10": 43.6, "PBEsol": 47.5, "LDA": 45.0}, "polarisation_gained_in_each_field_uC_per_cm2": {"r²SCAN+rVV10": [3.77, 3.76], "PBEsol": [4.12, 4.11], "LDA": [3.89, 3.9]}, "energy_stored_in_each_field_J_per_cm3": {"r²SCAN+rVV10": [1.89, 1.86], "PBEsol": [2.05, 2.05], "LDA": [1.94, 1.94]}}, "soft_mode_along_a_b_c_per_cm": {"r²SCAN+rVV10": [194, 208, 36], "PBEsol": [53, 53, 53], "LDA": [41, 41, 41]}, "its_share_of_the_ions'_permittivity": {"r²SCAN+rVV10": [0.23, 0.41, 0.41], "PBEsol": [0.14, 0.13, 0.6], "LDA": [0.16, 0.18, 0.46]}, "the_cell's_lowest_and_highest_optical_vibration_per_cm": {"PBEsol": [49, 818]}, "gap_eV": {"r²SCAN+rVV10": 2.42, "PBEsol": 2.03, "LDA": 1.98, "HSE06": 3.63, "dielectric-dependent hybrid": 3.46}, "dielectric-dependent_hybrid's_share_of_exact_exchange": 0.154, "space_group": {"r²SCAN+rVV10": "P1, with a polar distortion", "PBEsol": "P1, with a polar distortion", "LDA": "P1, with a polar distortion"}, "a_b_c_A": {"r²SCAN+rVV10": [4.639, 4.644, 3.017], "PBEsol": [4.656, 4.664, 3.012], "LDA": [4.606, 4.615, 2.99]}, "angles_deg": {"r²SCAN+rVV10": [90.0, 90.0, 90.7], "PBEsol": [89.9, 90.2, 90.9], "LDA": [89.9, 90.1, 90.6]}, "volume_per_formula_unit_A3": {"r²SCAN+rVV10": 32.5, "PBEsol": 32.7, "LDA": 31.78}, "mean_polar_shift_of_Ti_along_a_b_c_A": {"r²SCAN+rVV10": [-0.029, 0.029, 0.008], "PBEsol": [-0.033, 0.033, 0.017], "LDA": [-0.025, 0.025, 0.016]}, "polarisation_of_the_ions'_shifts_by_formal_charges_uC_per_cm2": {"r²SCAN+rVV10": 6.0, "PBEsol": 7.2, "LDA": 5.7}, "what_explains_them_in_r²SCAN+rVV10": {"by_element": {"Ti": {"mean_bond_A": 1.958, "shortest_bond_A": 1.863, "coordination": 5.7, "largest_shift_A": 0.17, "mean_PBEsol_born_charge_along_a_b_c_e": [5.47, 5.39, 7.4]}, "Sn": {"mean_bond_A": 2.019, "shortest_bond_A": 1.994, "coordination": 6.0, "largest_shift_A": 0.0, "mean_PBEsol_born_charge_along_a_b_c_e": [5.0, 5.06, 4.35]}, "O": {"largest_shift_A": 0.09, "mean_PBEsol_born_charge_along_a_b_c_e": [-2.68, -2.65, -3.32]}}, "framework's_bonds": {"ideal": 96, "lost": 0, "new": 0}, "valence_edge": {"over_the_mean_potential_at_the_oxygen_cores_eV": 122.77, "elements'_shares": {"O": 0.99}}, "conduction_edge": {"over_the_mean_potential_at_the_oxygen_cores_eV": 125.18, "elements'_shares": {"Ti": 0.89, "O": 0.07}}}, "changes": {"from": "rutile TiO₂, stress-free", "1000 over the mean static permittivity": {"r²SCAN+rVV10": 1.5, "PBEsol": 5.1, "LDA": 0.4, "methods_agree_on_the_sign": "yes"}, "the gap, in eV": {"r²SCAN+rVV10": 0.21, "PBEsol": 0.16, "LDA": 0.14, "HSE06": 0.23, "dielectric-dependent hybrid": 0.46, "methods_agree_on_the_sign": "yes"}}, "r²SCAN+rVV10_structure": {"cell_A": [[-0.002, 0.002, 6.035], [4.666, -4.671, -0.004], [9.225, 9.235, 0.0]], "fractional_positions": {"Ti": "0.2499 0.4783 0.0047; 0.7499 0.4783 0.0047; 0.0028 0.9853 0.0042; 0.2498 0.9788 0.2499; 0.5028 0.9853 0.0042; 0.7498 0.9788 0.2499; 0.0050 0.4853 0.2503; 0.2499 0.5256 0.4956; 0.5050 0.4853 0.2503; 0.7499 0.5256 0.4956; 0.9984 0.0187 0.4954; 0.4984 0.0187 0.4954", "Sn": "0.2497 0.0018 0.7498; 0.7497 0.0018 0.7498; 0.9997 0.5018 0.7501; 0.4997 0.5018 0.7501", "O": "0.9997 0.4997 0.1001; 0.2492 0.1955 0.0048; 0.2500 0.8088 0.0038; 0.4997 0.4997 0.1001; 0.7492 0.1955 0.0048; 0.7500 0.8088 0.0038; 0.9996 0.9989 0.1544; 0.9996 0.0009 0.3457; 0.2504 0.3084 0.2501; 0.4996 0.9989 0.1544; 0.4996 0.0009 0.3457; 0.7504 0.3084 0.2501; 0.2488 0.6962 0.2500; 0.7488 0.6962 0.2500; 0.9998 0.5028 0.4000; 0.9998 0.5050 0.5911; 0.2496 0.1946 0.4958; 0.2499 0.8078 0.4954; 0.4998 0.5028 0.4000; 0.4998 0.5050 0.5911; 0.7496 0.1946 0.4958; 0.7499 0.8078 0.4954; 0.9997 0.0010 0.6454; 0.9997 0.0027 0.8543; 0.2495 0.3043 0.7490; 0.4997 0.0010 0.6454; 0.4997 0.0027 0.8543; 0.7495 0.3043 0.7490; 0.2499 0.6994 0.7511; 0.7499 0.6994 0.7511; 0.9997 0.4985 0.9090; 0.4997 0.4985 0.9090"}}, "notes_on_the_results": {"doubts": ["In r²SCAN+rVV10, PBEsol and the LDA the cell is polar, so its permittivity may be a frozen ferroelectric's, and far from that at room temperature."]}, "run_times": ["a search with the learned potential PET-MAD, 3 runs (24 to 48 atoms): 56 to 338 s each on 16 vCPUs (AMD EPYC).", "PBEsol relaxation in VASP, 9 runs (48 atoms): 560 to 1,317 s each on 32 vCPUs (AMD EPYC, Intel Xeon).", "PBEsol forces on displaced atoms in VASP, 10 runs (48 atoms): 1,572 to 3,906 s each on 32 vCPUs (AMD EPYC, Intel Xeon).", "r²SCAN+rVV10 relaxation in VASP, 2 runs (48 atoms): 1,737 to 2,507 s each on 32 vCPUs (AMD EPYC, Intel Xeon).", "PBEsol permittivity and Born charges by perturbation theory in VASP, 2 runs (48 atoms): 2,647 to 4,098 s each on 32 vCPUs (AMD EPYC).", "r²SCAN+rVV10 forces on displaced atoms in VASP, 8 runs (48 atoms): 1,127 to 2,596 s each on 32 vCPUs (AMD EPYC, Intel Xeon).", "r²SCAN+rVV10 relaxation under constant forces in VASP, 3 runs (48 atoms): 1,027 to 1,827 s each on 32 vCPUs (AMD EPYC, Intel Xeon).", "r²SCAN+rVV10 levels on a fine mesh in VASP (48 atoms): 820 s on 32 vCPUs (AMD EPYC).", "PBEsol relaxation under constant forces in VASP, 2 runs (48 atoms): 559 to 730 s each on 32 vCPUs (AMD EPYC).", "PBEsol levels on a fine mesh in VASP, 2 runs (48 atoms): 614 to 642 s each on 32 vCPUs (AMD EPYC).", "LDA relaxation in VASP (48 atoms): 859 s on 32 vCPUs (AMD EPYC).", "LDA forces on displaced atoms in VASP, 3 runs (48 atoms): 1,193 to 2,915 s each on 32 vCPUs (AMD EPYC, Intel Xeon).", "LDA permittivity and Born charges by perturbation theory in VASP (48 atoms): 4,948 s on 32 vCPUs (Intel Xeon).", "LDA relaxation under constant forces in VASP, 2 runs (48 atoms): 813 to 814 s each on 32 vCPUs (AMD EPYC).", "LDA levels on a fine mesh in VASP (48 atoms): 384 s on 32 vCPUs (Intel Xeon).", "HSE06 single point in VASP, 3 runs (24 to 48 atoms): 648 to 1,715 s each on 32 vCPUs (AMD EPYC, Intel Xeon).", "dielectric-dependent hybrid single point in VASP (48 atoms): 1,299 s on 32 vCPUs (AMD EPYC).", "PBEsol relaxation in VASP, 6 runs (24 atoms): 154 to 585 s each on 16 vCPUs (AMD EPYC, Intel Xeon).", "PBEsol forces on displaced atoms in VASP, 9 runs (24 atoms): 512 to 931 s each on 16 vCPUs (AMD EPYC, Intel Xeon).", "r²SCAN+rVV10 relaxation in VASP, 3 runs (24 atoms): 811 to 1,492 s each on 16 vCPUs (AMD EPYC).", "PBEsol permittivity and Born charges by perturbation theory in VASP, 2 runs (24 atoms): 1,226 to 1,533 s each on 16 vCPUs (AMD EPYC).", "r²SCAN+rVV10 forces on displaced atoms in VASP, 4 runs (24 atoms): 730 to 854 s each on 16 vCPUs (Intel Xeon).", "LDA relaxation in VASP, 2 runs (24 atoms): 320 to 877 s each on 16 vCPUs (AMD EPYC).", "LDA forces on displaced atoms in VASP, 2 runs (24 atoms): 286 to 532 s each on 16 vCPUs (AMD EPYC, Intel Xeon).", "PBEsol levels on a fine mesh in VASP, 2 runs (24 atoms): 229 to 295 s each on 16 vCPUs (AMD EPYC, Intel Xeon)."]}